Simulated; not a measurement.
{"formula": "RbK(BH4)2", "space_group": "R-3m", "property": "Bader charges", "method": {"name": "r²SCAN, with Bader's analysis of the density", "program": "our DFT code", "known_error": "In our tests on over 100 crystals, our DFT code's and VASP's mean charges of an element differed by 0.01 e in the median, and by about 0.3 e at most, in perchlorates, where our DFT code's match a calculation with all the electrons."}, "notes": ["A Bader charge is not an oxidation state: in a salt it's usually smaller, and in an alloy it also counts how the atoms share the space.", "Our own script averages the atoms' charges, and gives any maximum of the density on a bond between two like atoms of a non-metal or metalloid to those atoms.", "The remaining notes are on the crystal's structure and ground state.", "The gap in r²SCAN is typically 20 to 30% too narrow, by our tests."], "values": {"mean_charges_e": {"Rb": 0.86, "K": 0.86, "B": 1.8, "H": -0.67}, "mean_basin_volumes_Å3": {"Rb": 27.9, "K": 21.2, "B": 4.2, "H": 11.9}}, "structure": {"cell": {"a": 4.841, "c": 22.792}, "sites": [["Rb", "3a", 0, 0, 0], ["K", "3b", 0, 0, 0.5], ["B", "6c", 0, 0, 0.2447], ["H", "6c", 0, 0, 0.1909], ["H", "18h", 0.1375, 0.8625, 0.2628]], "relaxed_in": "r²SCAN", "starting_structure": "a calculated one, made by putting other elements into a structure from the Materials Project or the Crystallography Open Database and relaxing it with the learned potential PET-OMat"}, "ground_state": {"method": "r²SCAN", "program": "our DFT code", "energy_above_hull_meV_per_atom": 1, "magnetic_order": "none"}, "run_times": {"this_property": ["Our DFT code, r²SCAN single point with Bader charges (12 atoms, 256 k-points): 13 s on 4 vCPUs (Intel Xeon)."]}}